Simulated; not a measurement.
{"title": "Infrared bands before and after a step. GeH₄(g) → GeH₃* + H*, at the two atoms of one dimer (bare Si and bare Si) on Si₀.₂₅Ge₀.₇₅(001)-2×1", "sort": "dissociative adsorption", "process": "epitaxy on Si₀.₂₅Ge₀.₇₅ from the vapour, or its doping, pretreatment or contamination", "equation": "GeH₄(g) → GeH₃* + H*", "surface": "Si₀.₂₅Ge₀.₇₅(001)-2×1: rows of dimers, eight to a cell. It is clean. The site is the two atoms of one dimer (Si and Si), which are bare. In the equation, * marks a group on the surface.", "molecules": ["germane"], "series": [{"series": "dissociative adsorption, as the crystal changes (reaction: GeH₄(g) → GeH₃* + H*; face: (001)-2×1; cover of the other sites: none; site: the two atoms of one dimer)", "what_changes": "the crystal", "here": "Si₀.₂₅Ge₀.₇₅, at the two atoms of one dimer (bare Si and bare Si)"}, {"series": "dissociative adsorption, as the reaction changes (crystal: Si₀.₂₅Ge₀.₇₅; face: (001)-2×1; cover of the other sites: none; at the two atoms of one dimer (bare Si and bare Si))", "what_changes": "the reaction", "here": "GeH₄(g) → GeH₃* + H*"}, {"series": "dissociative adsorption, as the strain changes (reaction: GeH₄(g) → GeH₃* + H*; crystal: Si₀.₂₅Ge₀.₇₅; face: (001)-2×1; cover of the other sites: none; at the two atoms of one dimer (bare Si and bare Si))", "what_changes": "the strain", "here": "none"}], "method": {"structures": "The slab has 7 atomic layers, and was built at the weighted mean of the r²SCAN+rVV10 lattice constants of Si and Ge. Its atoms are in one fixed random arrangement, apart from the site's, and other arrangements would give other values. Its lowest two layers are held, as is the underside's ending of H. The top's reconstruction and cover were chosen, and weren't tested against others. A learned potential (or in a few steps a rule) proposed the step's product, and r²SCAN+rVV10 in our DFT code relaxed it and the surface before the step. Lower forms may exist. The periodic cell is 15.84 by 15.84 Å at 90°, with about 10 Å of vacuum along z. For this record each method relaxed all but the 64 held atoms again, in that same cell, by our quasi-Newton optimiser on VASP's forces, to 0.015 eV/Å unless a doubt says otherwise.", "dft": "Plane-wave PAW DFT in VASP 6.6.1, with a cutoff of 520 eV, the single k-point (0.25, 0.25), Gaussian smearing of 0.02 eV, a dipole correction, and no spin unless a note says so. The slab's Ge has no semicore shells, but for some or all of the atoms that move. A value is r²SCAN+rVV10's unless it names another method.", "vibrations": "Each method's force constants are from central differences of its forces, at ±0.03 Å, or ±0.015 Å for an H on C, N, O, F or another H. Only the atoms whose positions are listed move: the added and the reacting groups, some other groups whose bond to H the step stretches, shortens or turns, and some of the atoms that hold them. The others are held in place, and atoms that a translation of the slab relates share their constants.", "bands": "A band gathers nearby modes with one assignment, and gives their summed intensity and their mean wavenumber, weighted by the intensities of r²SCAN+rVV10's modes. Another method's modes, and those with every moving H replaced by D, are matched by overlap, and left out where that is poor. Modes under 300 cm⁻¹ aren't given, nor the slab's own, nor most that are dark because like groups move out of phase. A band's coupling is the kinetic energy that the held neighbours would have as free masses, as a share of its own. It's stated from 4%, where the band is less sure, and the band is left out from 8%, or from 30% for a ligand's own motion. Some that are given still lie among the slab's own phonons, and would mix with them.", "assignments": "Our code makes the assignments, by each bond's share of the potential energy and the bends' kinetic energies. Shares are rough for bends, and for bonds in a ring or a bridge, so a name with a share under half is unsure too. “On” lists a group's bonded neighbours, and a dash says nothing of a bond's order. Symmetric and antisymmetric compare a bridge's bonds to like atoms, and otherwise the like bonds of the atom that is named first. A force constant is the Cartesian one between the bond's two atoms, along the bond, and not a valence one.", "intensities": "An intensity is the usual double-harmonic one, per mole of cells, for only the named directions of the field. The normal one is from the slope of the whole cell's dipole, so it includes the slab's screening, and is that for a field in the vacuum. That slope is found from the forces in fields of ±0.1 V/Å. The in-plane one sums both directions, from PBEsol's Born charges by perturbation theory, with no dipole correction. These are rough on so few k-points, and what their sum misses zero by is taken off the slab's own heavy atoms. ", "anharmonicity": "“With anharmonicity” is an estimate for stretches of H, which takes each bond as a Morse oscillator whose exponent is from DFT's forces at ±0.06 Å, with one exponent for all of a carbon's H. It's rough for hydrogen-bonded groups."}, "known_errors": ["Against 31 measured bands of groups on semiconductors, r²SCAN+rVV10's wavenumbers (with anharmonicity for stretches of H, and otherwise harmonic) are a median 0.6% off, or 12 cm⁻¹, with 12 too high. 30 are within 6%, and the worst is 7% off. Of 23 differences of 20 cm⁻¹ or more between like bands, 23 have the right sign, and their median error is 30%. That passed our marks, which were a median of 2.5%, nine in ten within 6%, four signs in five, and differences to 50%.", "Intensities weren't checked on surfaces. In 21 measured bands of 8 small gases, r²SCAN+rVV10's are a median 18% off, and lie between 0.7 and 1.6 times the measured ones, which are themselves unsure by 10 to 20%.", "On 10 structures, letting one more shell of atoms move moved the bands above 1200 cm⁻¹ by a median of under 0.1% (at most 0.9%), and moved or split the lower ones by a median 0.7% (at most 7.4%). The former's intensities of over 10 km/mol changed by a median of under 1% (at most 87%).", "On 10 structures, a cutoff of 800 eV with finer grids (or on a metal a finer k-mesh and semicore shells) moved the bands above 1200 cm⁻¹ by a median 0.4% (at most 0.9%), and moved or split the lower ones by a median 0.2% (at most 2.1%). The former's intensities of over 10 km/mol changed by a median 3% (at most 25%).", "Wavenumbers are unscaled, and are for this one structure at rest, with its periodic images moving in phase. Overtones, Fermi resonances, line widths, temperature, other conformers and sites, and coupling to groups that are held are all left out."], "after_the_step": {"moving_atoms": "GeSi₂H₄", "modes_given": "12 of 21", "bands": [{"assignment": "Si–H stretch of SiH on two Ge and Si", "at": "Si11", "modes": 1, "harmonic_per_cm": {"r²SCAN+rVV10": 2152, "rev-vdW-DF2": 2065, "PBEsol": 2083}, "with_anharmonicity_per_cm": 2072, "harmonic_with_D_per_cm": 1548, "normal_intensity_km_per_mol": {"r²SCAN+rVV10": 16, "rev-vdW-DF2": 17, "PBEsol": 21}, "in_plane_intensity_km_per_mol": {"PBEsol": 43}, "bond_Å": {"r²SCAN+rVV10": 1.493, "rev-vdW-DF2": 1.508, "PBEsol": 1.509}, "force_constant_eV_per_Å2": 16.1}, {"assignment": "antisymmetric Ge–H stretch of GeH₃ on Si", "at": "Ge145", "modes": 1, "harmonic_per_cm": {"r²SCAN+rVV10": 2142, "rev-vdW-DF2": 2060, "PBEsol": 2087}, "with_anharmonicity_per_cm": 2064, "harmonic_with_D_per_cm": 1527, "normal_intensity_km_per_mol": {"r²SCAN+rVV10": 0.1, "rev-vdW-DF2": 0.1, "PBEsol": 0.3}, "in_plane_intensity_km_per_mol": {"PBEsol": 190}, "bond_Å": {"r²SCAN+rVV10": 1.529, "rev-vdW-DF2": 1.542, "PBEsol": 1.536}, "force_constant_eV_per_Å2": 15.7}, {"assignment": "Ge–H stretch of GeH₃ on Si", "at": "Ge145", "modes": 1, "harmonic_per_cm": {"r²SCAN+rVV10": 2133, "rev-vdW-DF2": 2049, "PBEsol": 2080}, "with_anharmonicity_per_cm": 2055, "harmonic_with_D_per_cm": 1520, "normal_intensity_km_per_mol": {"r²SCAN+rVV10": 26, "rev-vdW-DF2": 28, "PBEsol": 5.1}, "in_plane_intensity_km_per_mol": {"PBEsol": 62}, "bond_Å": {"r²SCAN+rVV10": 1.53, "rev-vdW-DF2": 1.543, "PBEsol": 1.537}, "force_constant_eV_per_Å2": 15.6}, {"assignment": "symmetric Ge–H stretch of GeH₃ on Si", "at": "Ge145", "modes": 1, "harmonic_per_cm": {"r²SCAN+rVV10": 2112, "rev-vdW-DF2": 2024, "PBEsol": 2058}, "with_anharmonicity_per_cm": 2033, "harmonic_with_D_per_cm": 1498, "normal_intensity_km_per_mol": {"r²SCAN+rVV10": 16, "rev-vdW-DF2": 16, "PBEsol": 24}, "in_plane_intensity_km_per_mol": {"PBEsol": 98}, "bond_Å": {"r²SCAN+rVV10": 1.532, "rev-vdW-DF2": 1.545, "PBEsol": 1.538}, "force_constant_eV_per_Å2": 15.5}, {"assignment": "antisymmetric deformation of GeH₃ on Si", "at": "Ge145", "modes": 2, "harmonic_per_cm": {"r²SCAN+rVV10": 877, "rev-vdW-DF2": 845, "PBEsol": 841}, "harmonic_with_D_per_cm": 623, "normal_intensity_km_per_mol": {"r²SCAN+rVV10": 1.9, "rev-vdW-DF2": 2.2, "PBEsol": 1.3}, "in_plane_intensity_km_per_mol": {"PBEsol": 100}}, {"assignment": "umbrella of GeH₃ on Si", "at": "Ge145", "modes": 1, "harmonic_per_cm": {"r²SCAN+rVV10": 773, "rev-vdW-DF2": 747, "PBEsol": 737}, "harmonic_with_D_per_cm": 555, "normal_intensity_km_per_mol": {"r²SCAN+rVV10": 89, "rev-vdW-DF2": 85, "PBEsol": 84}, "in_plane_intensity_km_per_mol": {"PBEsol": 140}}, {"assignment": "bend of SiH on two Ge and Si", "at": "Si11", "modes": 2, "harmonic_per_cm": {"r²SCAN+rVV10": 611, "rev-vdW-DF2": 579, "PBEsol": 573}, "harmonic_with_D_per_cm": 459, "normal_intensity_km_per_mol": {"r²SCAN+rVV10": 0.4, "rev-vdW-DF2": 0.3, "PBEsol": 0.3}, "in_plane_intensity_km_per_mol": {"PBEsol": 750}}, {"assignment": "rock of GeH₃ on Si", "at": "Ge145", "share_percent": 70, "mixed_with": "motion of the slab's own bonds (29%)", "modes": 2, "harmonic_per_cm": {"r²SCAN+rVV10": 465, "rev-vdW-DF2": 447, "PBEsol": 446}, "range_per_cm": [464, 479], "harmonic_with_D_per_cm": 379, "normal_intensity_km_per_mol": {"r²SCAN+rVV10": 1.1, "rev-vdW-DF2": 1.2, "PBEsol": 0.8}, "in_plane_intensity_km_per_mol": {"PBEsol": 46}}, {"assignment": "Si–Ge stretch of GeH₃ on Si", "at": "Ge145", "share_percent": 52, "mixed_with": "motion of the slab's own bonds (44%)", "modes": 1, "harmonic_per_cm": {"r²SCAN+rVV10": 417, "rev-vdW-DF2": 402, "PBEsol": 404}, "normal_intensity_km_per_mol": {"r²SCAN+rVV10": 0.1, "rev-vdW-DF2": 0.1, "PBEsol": 0.1}, "in_plane_intensity_km_per_mol": {"PBEsol": 0.1}, "bond_Å": {"r²SCAN+rVV10": 2.37, "rev-vdW-DF2": 2.385, "PBEsol": 2.375}, "force_constant_eV_per_Å2": 8.7}], "agreement": "rev-vdW-DF2's wavenumbers lie a mean 4.0% below r²SCAN+rVV10's, and it agrees on the order of 8 of 8 pairs of bands 20 to 200 cm⁻¹ apart. PBEsol's wavenumbers lie a mean 3.7% below r²SCAN+rVV10's, and it agrees on the order of 8 of 8 pairs of bands 20 to 200 cm⁻¹ apart.", "positions_Å": "Si11 8.68 7.97 14.01; Si12 11.08 7.95 14.03; Ge145 12.10 8.00 16.16; H146 8.21 8.01 15.43; H147 11.70 9.27 16.93; H148 11.71 6.77 16.99; H149 13.62 8.01 15.98"}, "difference_spectrum": {"about": "r²SCAN+rVV10's harmonic spectrum of the moving groups alone, after the step less before, for a field along the normal, with Gaussian lines 20 cm⁻¹ wide at half height. These are its largest peaks above 950 cm⁻¹ that come from the bands given, each as the km/mol of one line of the same height. A band that only shifts makes a loss beside a gain, though one of the two can be too low or too weak to be listed. Gases aren't included. Nor are any groups that were held, whose intensities can change by as much or more, as an adsorbate screens or turns them.", "peaks": [{"per_cm": 2134, "gain": 29, "mostly": "Ge–H stretch of GeH₃ on Si"}]}, "notes": ["No bands were calculated before the step, where the reacting site has only bare atoms."], "run_times": ["r²SCAN+rVV10 relaxation in VASP, after a rough warm-up in PBEsol (149 atoms): 1,608 s on 32 vCPUs (AMD EPYC).", "r²SCAN+rVV10 force constants and dipole derivatives by finite differences in VASP, after a rough warm-up in PBEsol, 2 runs (149 atoms): 6,827 to 11,837 s each on 32 vCPUs (AMD EPYC).", "r²SCAN+rVV10 forces in two fields along the normal in VASP, after a rough warm-up in PBEsol (149 atoms): 1,474 s on 32 vCPUs (AMD EPYC).", "rev-vdW-DF2 relaxation in VASP, after a rough warm-up in PBEsol (149 atoms): 2,541 s on 16 vCPUs (AMD EPYC).", "rev-vdW-DF2 force constants and dipole derivatives by finite differences in VASP, after a rough warm-up in PBEsol (149 atoms): 14,923 s on 16 vCPUs (AMD EPYC).", "rev-vdW-DF2 forces in two fields along the normal in VASP, after a rough warm-up in PBEsol (149 atoms): 1,342 s on 16 vCPUs (AMD EPYC).", "PBEsol relaxation in VASP, after a rough warm-up in PBEsol (149 atoms): 1,055 s on 16 vCPUs (AMD EPYC).", "PBEsol force constants and dipole derivatives by finite differences in VASP, after a rough warm-up in PBEsol (149 atoms): 6,809 s on 16 vCPUs (AMD EPYC).", "PBEsol Born charges by perturbation theory in VASP, after a rough warm-up in PBEsol (149 atoms): 4,128 s on 16 vCPUs (AMD EPYC).", "PBEsol forces in two fields along the normal in VASP, after a rough warm-up in PBEsol (149 atoms): 822 s on 16 vCPUs (AMD EPYC)."]}